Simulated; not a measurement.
{"formula": "Rb3Li2AuF9", "space_group": "P-3m1", "property": "Mössbauer parameters", "of": {"nucleus": "197Au"}, "method": {"name": "r²SCAN", "program": "dft", "known_error": "Those of linear gold(I) were 11 to 38% too small, and those of square-planar gold(III) up to 1.9 mm/s off, most of all where the measured one is near zero. These runs use the DFT code's usual PAW data, as the ground state did."}, "notes": ["The hyperfine field rests on the calculated magnetic order, leaves out its orbital and dipolar parts, which can be as large, and isn't given as a value. It has hardly been tested at this nucleus, and may be several times off.", "Spin–orbit coupling is left out, which can move the gradients at and beside Au. In our tests it moved some heavy elements' by next to nothing, and Bi's in Bi₂Se₃ by over half.", "The gradients are those of the magnetic state, whose order, uneven filling of the orbitals or slight distortion can give a site a gradient or an asymmetry that the structure's symmetry forbids.", "The line was fitted to shifts from −1.47 to +2.45 mm/s, so one outside that range may be further off.", "The remaining notes are on the crystal's structure and ground state.", "r²SCAN can choose the wrong magnetic order, or give one to a crystal that really has none."], "caution": "The crystal's structure or ground state is in some doubt; see the notes after the results.", "values": {"sites": {"Au": {"isomer_shift_mm_per_s": null, "quadrupole_splitting_mm_per_s": 3.5, "Vzz_1e21_V_per_m2": 33.0, "asymmetry": 0.01, "Vzz_axis": "towards a neighbouring F", "contact_hyperfine_field_T": null}}}, "structure": {"cell": {"a": 5.91, "c": 7.518}, "sites": [["Rb", "1a", 0, 0, 0], ["Rb", "2d", "1/3", "2/3", 0.3097], ["Li", "2d", "1/3", "2/3", 0.907], ["Au", "1b", 0, 0, 0.5], ["F", "3e", 0.5, 0, 0], ["F", "6i", 0.1606, 0.8394, 0.6537]], "relaxed_in": "r²SCAN", "starting_structure": "a calculated one from the Alexandria database"}, "ground_state": {"method": "r²SCAN", "program": "dft", "energy_above_hull_meV_per_atom": 30, "magnetic_order": "antiferromagnetic"}, "notes_on_the_results": {"notes": ["The parameters are for atoms at rest. Velocities are for the γ ray of 77.3 keV. The splitting has the sign of eQVzz, for the ground level's tabulated quadrupole moment Q of +547 mb (Stone, IAEA, INDC(NDS)-0833, 2021).", "At Au the isomer shift comes out as −1.63 mm/s.", "At Au the calculation gives a contact hyperfine field of size 98.4 T.", "By Löwdin's projections in the DFT code, Au's d orbitals hold 8.56 electrons, and dxy + dx²−y² − (dxz + dyz)/2 − dz² is +0.46, with z along the axis of Vzz. These counts move charge from anions to cations, so they compare only between sites with like neighbours, and to about 0.03 electron. A positive imbalance makes Vzz more positive, but uneven p orbitals, which aren't counted, often outweigh it.", "The isomer shift is against a source in Pt, from the density at the nucleus by a straight line that is fitted to the measured shifts of 12 sites. It misses those by nearly a fifth of their range, so the shift isn't given as a value.", "The remaining notes are on the crystal's structure and ground state.", "A distortion to a lower symmetry strains the crystal by up to 0.4% and shifts atoms by up to 0.09 Å, which is averaged out in the structure that is given.", "Without a U, the gap in r²SCAN of a compound with moments on an open d shell can be several times too narrow."]}, "run_times": {"this_property": ["r²SCAN single point with electric field gradients (30 atoms, 96 k-points, spin-polarised): 91 s on 16 vCPUs (Intel Xeon).", "r²SCAN single point (30 atoms, 96 k-points, spin-polarised): 2.3 min on 16 vCPUs (Intel Xeon).", "Together these used 61 vCPU-minutes."]}}